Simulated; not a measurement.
{"formula": "Ce4Tm11S22", "space_group": "C2/m", "property": "surface energy and work function", "of": {"face": "(0 0 1)", "termination": "S, with S at 0.64 Å beneath it as cut"}, "method": {"name": "r²SCAN on a slab", "program": "our DFT code", "known_error": "In our r²SCAN tests on four faces of Fe and Ni, work functions were 0.25 to 1.0 eV too low, and Fe's mean surface energy matched measurement; other magnets' are untested."}, "notes": ["The slab was started in the crystal's magnetic order, and no other was tried at the face.", "Its f electrons can settle in other orbitals than the crystal's, which isn't checked directly. In our tests that moved a metal's surface energy by about 0.1 J/m², and made an oxide's far too high.", "The surface stress is rough: in our test on one face of a metal, it went from 0.8 to 1.9 N/m with the mesh and the thickness.", "The moments are sizes, for each element's outermost atoms, however deep those lie. Each is within a sphere whose radius is about 0.4 of its atom's shortest bond, so a change in that bond at the face changes the value by that alone.", "The cut isn't flat, but goes round some atoms.", "The cut breaks 7.9 Ce–S (2.99 to 3.37 Å) and 5.2 Tm–S (2.62 to 2.74 Å) bonds per nm², for the two new faces together.", "The slab is bare and stoichiometric. A learned potential (PET-OMat) chose its cut and starting positions, from which r²SCAN relaxed it, with its middle held. A reconstruction may have been missed, and no other thickness was tried.", "The remaining notes are on the crystal's structure and ground state.", "Tm is calculated as trivalent, with its 4f electrons held in the core, so their moment and levels are left out. Its PAW file is pslibrary's, regenerated with an added f projector that was set by agreement with VASP.", "r²SCAN leaves the 4f electron of trivalent Ce at the Fermi level, which can make an insulator a metal. A partly filled 4f shell has several states in r²SCAN, and a calculation can end in one that is up to 0.1 eV per atom above the lowest.", "r²SCAN can give a metal moments that are too large, or that the real one lacks, and can choose the wrong order."], "caution": "Some of these results are doubtful; see the notes after them.", "structure": {"cell": {"a": 38.855, "b": 3.922, "c": 11.272, "beta": 91.44}, "sites": [["Ce", "4i", 0.1048, 0, 0.0123], ["Ce", "4i", 0.3671, 0, 0.3492], ["Tm", "2a", 0, 0, 0], ["Tm", "4i", 0.0699, 0, 0.3608], ["Tm", "4i", 0.2027, 0, 0.9416], ["Tm", "4i", 0.2637, 0, 0.3525], ["Tm", "4i", 0.3421, 0, 0.6994], ["Tm", "4i", 0.4619, 0, 0.2698], ["S", "4i", 0.008, 0, 0.2403], ["S", "4i", 0.0872, 0, 0.753], ["S", "4i", 0.1351, 0, 0.4504], ["S", "4i", 0.1691, 0, 0.1514], ["S", "4i", 0.1897, 0, 0.6907], ["S", "4i", 0.255, 0, 0.1197], ["S", "4i", 0.2802, 0, 0.5901], ["S", "4i", 0.3497, 0, 0.092], ["S", "4i", 0.407, 0, 0.7862], ["S", "4i", 0.4442, 0, 0.4927], ["S", "4i", 0.4537, 0, 0.0307]], "relaxed_in": "r²SCAN", "starting_structure": "a calculated one from the Materials Project", "slab": {"atoms": 74, "thickness_A": 11.3, "surface_cell": {"a": 7.84, "b": 19.52, "gamma": 84.3}}}, "values": {"surface_energy_J_per_m2": 0.82, "work_function_eV": 4.34, "tensile_surface_stress_averaged_over_directions_N_per_m": 1.3, "outer_atoms_move_out_from_slab_middle_A": {"S": -0.56}, "moment_within_spheres_of_topmost_atoms_μB": {"Ce": 1.15}, "their_moment_within_spheres_in_the_crystal_μB": {"Ce": 1.02}}, "ground_state": {"method": "r²SCAN", "program": "our DFT code", "energy_above_hull_meV_per_atom": 0, "magnetic_order_without_the_4f_moments_of_Tm": "antiferromagnetic", "kind_of_order_is_decided_in_this_method": false}, "notes_on_the_results": {"notes": ["Those differ slightly, which adds to the error of any difference between the runs, and can by itself fail a check.", "Relaxing forms new Tm–S bonds of 2.66 Å in place of severed ones.", "It moves S atoms by up to 1.2 Å, so the values are of a face that has rearranged, and may no longer end as it was cut.", "Another cut of this face gives 0.75 J/m², as the mean of its two sides.", "Another cut of this face gives 0.78 J/m², as the mean of its two sides.", "The remaining notes are on the crystal's structure and ground state.", "The magnetic order is undecided, since the lowest states are too close to rank with confidence.", "The ground state's Fermi level lies about 0.8 eV above a gap of about 0.9 eV, with 5 electrons between them for every 37 atoms."]}, "run_times": {"this_property": ["The learned potential PET-OMat, first guess at the structure, which DFT may not use (74 atoms): 9 s on 4 vCPUs (AMD EPYC).", "The learned potential PET-OMat, screening and relaxations of candidate slabs, 6 runs: from 10 s (at most 96 atoms) to 14 min (at most 172 atoms, 9 faces) on 16 vCPUs, summing to 23 min.", "Our DFT code, r²SCAN relaxation in a fixed cell, 4 runs (74 atoms, spin-polarised, cell with vacuum): from 6.3 min (10 k-points, 4 steps) to 32 min (20 k-points, 6 steps) on 16 vCPUs, summing to 69 min.", "Our DFT code, r²SCAN relaxation in a fixed cell (148 atoms, 10 k-points, spin-polarised, cell with vacuum, 6 steps): 16 min on 32 vCPUs (AMD EPYC).", "Our DFT code, r²SCAN single point, 6 runs (spin-polarised): from 7.4 min (74 atoms, 21 k-points, cell with vacuum) to 40 min (148 atoms, 21 k-points, cell with vacuum) on 32 vCPUs (Intel Xeon), summing to 2.0 h.", "Our DFT code, r²SCAN single point, 3 runs (74 atoms, spin-polarised, cell with vacuum): from 7.1 min (21 k-points) to 16 min (35 k-points) on 16 vCPUs, summing to 38 min.", "Our DFT code, r²SCAN relaxation in a fixed cell, with its SCF unconverged (74 atoms, 20 k-points, spin-polarised, cell with vacuum): 64 min on 16 vCPUs (AMD EPYC).", "Our DFT code, r²SCAN relaxation in a fixed cell (74 atoms, 20 k-points, spin-polarised, cell with vacuum, 6 steps): 3.4 h on 32 vCPUs (AMD EPYC).", "Together these used 234 vCPU-hours.", "These runs were for 6 cuts of its faces together."]}}